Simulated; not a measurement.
{"material": "amorphous Si₇₄Al₂₆ oxide", "nominal_atomic_percent": {"Al": 9.06, "O": 65.16, "Si": 25.78}, "how_its_cells_were_made": "The learned potential PET-MAD-S 1.6 cooled 6 melts of about 100 atoms (starting temperature 4300 to 4500 K) at 94 to 99 K/ps, with its pressure corrected to DFT's, to 45% of their starting temperature, and then to 300 K in a few ps. VASP, in r²SCAN+rVV10 without spin, then relaxed each glass's atoms and volume at 0 K. Springs kept the hot anions from pairing. So fast a quench leaves more disorder than a real glass has, and the composition may really crystallise or unmix.", "cell": "Number 3 of 6. One cell's values scatter about the glass's.", "atoms_in_the_cell": {"Al": 10, "O": 67, "Si": 26}, "structure": {"method": "A learned potential's quench, last relaxed in r²SCAN+rVV10 by our DFT code.", "cubic_cell_side_angstrom": 11.34, "positions_angstrom": {"Al": [[5.14, 9.96, 5.64], [4.69, 6.95, 9.11], [1.9, 8.44, 2.95], [6.75, 3.06, 5.4], [9.6, 10.13, 10.01], [9.09, 2.71, 2.64], [2.48, 7.88, 10.22], [2.55, 5.56, 3.7], [3.33, 9.39, 7.65], [4.0, 7.55, 4.87]], "O": [[3.6, 2.63, 0.26], [5.09, 1.59, 2.08], [10.52, 10.25, 5.59], [4.47, 1.78, 6.89], [2.94, 8.75, 0.25], [7.81, 1.82, 6.01], [5.71, 3.6, 10.25], [3.11, 7.23, 3.33], [1.17, 4.78, 10.36], [8.83, 11.06, 7.36], [1.05, 8.85, 4.4], [8.99, 5.71, 6.74], [6.74, 6.91, 6.78], [4.06, 8.62, 6.25], [3.31, 3.69, 9.23], [0.99, 5.08, 3.19], [2.86, 2.12, 4.85], [10.17, 5.37, 0.09], [6.44, 10.95, 3.19], [0.18, 4.85, 5.63], [10.49, 9.38, 8.25], [7.44, 8.56, 2.64], [10.33, 9.49, 0.16], [0.39, 7.25, 6.96], [1.63, 9.53, 7.55], [6.21, 4.19, 6.59], [7.63, 1.93, 3.05], [8.83, 8.47, 6.43], [3.23, 6.21, 10.01], [7.65, 4.7, 0.3], [8.25, 7.29, 0.02], [0.52, 2.65, 4.03], [9.69, 2.01, 1.22], [1.78, 5.25, 7.82], [5.3, 8.81, 4.19], [6.6, 0.85, 8.13], [4.46, 10.69, 7.71], [0.63, 8.08, 1.77], [6.15, 6.32, 2.74], [5.15, 9.36, 1.53], [6.67, 10.67, 5.98], [9.81, 3.95, 3.59], [3.62, 0.01, 0.59], [6.19, 7.37, 9.76], [4.45, 1.37, 9.5], [5.56, 1.82, 4.59], [4.02, 11.14, 5.04], [1.05, 0.19, 4.24], [2.75, 9.88, 2.53], [8.07, 9.37, 9.77], [8.77, 6.21, 2.19], [10.43, 5.03, 8.81], [2.38, 1.58, 2.36], [2.43, 6.18, 5.43], [4.58, 5.94, 7.74], [6.61, 4.14, 4.02], [10.62, 2.95, 10.35], [8.04, 2.37, 10.52], [0.9, 7.9, 9.54], [7.85, 4.54, 8.99], [8.7, 7.03, 8.88], [4.0, 4.67, 3.26], [5.07, 6.08, 5.09], [9.81, 0.46, 10.28], [8.1, 6.84, 4.54], [10.65, 10.12, 2.86], [3.68, 8.39, 9.01]], "Si": [[7.62, 6.98, 3.02], [5.46, 5.17, 3.66], [4.29, 2.83, 10.16], [11.34, 4.2, 4.11], [6.07, 9.41, 2.85], [5.68, 5.68, 6.63], [8.97, 5.53, 8.35], [7.3, 3.78, 10.32], [1.71, 1.6, 3.83], [1.17, 5.88, 6.46], [4.15, 1.34, 5.37], [10.93, 4.52, 10.26], [4.99, 0.81, 8.1], [7.72, 7.82, 9.92], [6.22, 1.2, 3.15], [0.57, 8.45, 8.07], [10.92, 9.23, 1.56], [8.21, 7.01, 6.12], [3.62, 9.84, 1.19], [9.63, 9.78, 6.84], [0.19, 10.18, 4.33], [7.48, 0.46, 6.81], [2.36, 4.98, 9.3], [9.55, 1.88, 10.95], [8.73, 5.88, 0.61], [3.64, 1.44, 1.35]]}}, "density": {"method": "The volume that VASP's r²SCAN+rVV10 gave after the learned potential's quench.", "known_error": "It was 4% from the measured density (root mean square) in 45 oxide glasses and dense films.", "g_per_cm3": 2.36}, "thermal_conductivity": {"method": "Calculated by the harmonic theory of Allen and Feldman, in r²SCAN+rVV10 without spin, by our plane-wave PAW DFT code. That relaxed the cell's atoms again at its volume, to 0.003 eV/Å, and found its force constants by perturbation theory, at 500 eV and Γ. They were interpolated to 4×4×4 wavevectors, with the long-ranged forces of the Born charges. A mode's diffusivity sums its couplings to the others by the heat flux, and we gave that sum's delta function a Gaussian's standard deviation of 1.4 meV, which is four spacings of the lower half of the modes. The modes have Bose–Einstein statistics, and the structure is frozen at every temperature. Anharmonicity, the long free paths of sound waves, any electrons' heat and a film's interfaces are left out.", "known_error": "It usually reads low, and it failed its check on films. For about 55 bulk oxide glasses at room temperature, it gave a median 0.8 of the measured value, and 0.65 to 1.1 for eight in ten. About a quarter of those were measured as diffusivities, which we multiplied by our own heat capacities. For 19 oxide and nitride films the median was 0.8 too, but that range was 0.5 to 1.6, and it predicted the changes between one laboratory's films no better than assuming none. In–Zn and In–Ga–Zn oxides read 0.45 to 0.75, and no oxide of Hf or Zr could be checked. Other temperatures are nearly unchecked, and the cold values can be much lower still, as Si₃N₄'s was at 100 K.", "at_300_k_w_per_m_k": 0.836, "along_x_y_and_z_at_300_k_w_per_m_k": [0.819, 0.931, 0.759], "by_temperature_w_per_m_k": {"100 K": 0.391, "150 K": 0.559, "200 K": 0.68, "250 K": 0.769, "300 K": 0.836, "400 K": 0.929, "500 K": 0.987, "600 K": 1.02}}, "dielectric_response": {"method": "Perturbation theory in r²SCAN+rVV10 by our DFT code, on a shifted 2×2×2 mesh, with the ions' part from the harmonic modes at Γ. One soft mode can dominate that part in a cell.", "known_error": "These weren't themselves checked against measurements. In 356 oxide cells both constants were a median 2% above those of a method in VASP, whose static constant erred by about 25% against measured oxides. That one was 1.6 to 1.8 times too high for five of nine films with much La or Zr, and only 0.4 to 0.6 of the four highest measured constants, those of Nb₂O₅, SrTa₂O₆, LaLuO₃ and a bismuth borate.", "electronic_dielectric_constant": 2.25, "static_dielectric_constant": 4.88, "mean_born_charges_e": {"Al": 2.64, "O": -1.62, "Si": 3.16}}, "run_times": ["r²SCAN+rVV10 relaxation, perturbation theory with a field and Allen–Feldman sums in our DFT code (103 atoms): 566 s on 16 vCPUs (AMD EPYC)."]}